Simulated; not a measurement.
{"formula": "La2GeRuO8", "space_group": "C2", "property": "refractive index and optical absorption", "method": {"name": "r²SCAN by independent particles, moved to HSE06's gap, without excitons, local fields, phonons or spin–orbit coupling", "program": "dft", "known_error": "We have no test on magnets, and in our tests on 54 other crystals with direct gaps over 1.2 eV, it missed the refractive index measured below the gap by 3% on average."}, "notes": ["The onsets share the error of HSE06's gap. In our one test on a magnet of a 4d or 5d metal HSE06's gap was about 2 eV wider than the measured one, and in 44 magnetic insulators of 3d metals it missed by 0.7 eV on average.", "The remaining notes are on the crystal's structure and ground state.", "r²SCAN can choose the wrong magnetic order, or give one to a crystal that really has none."], "caution": "Some of these results are doubtful; see the notes after them.", "structure": {"cell": {"a": 7.178, "b": 11.668, "c": 5.023, "beta": 130.2}, "sites": [["La", "2a", 0, 0, 0], ["La", "2b", 0, 0.2664, 0.5], ["Ge", "2a", 0, 0.5164, 0], ["Ru", "2b", 0, 0.7232, 0.5], ["O", "4c", 0.1292, 0.8288, 0.3973], ["O", "4c", 0.1495, 0.4295, 0.9036], ["O", "4c", 0.2043, 0.5989, 0.3915], ["O", "4c", 0.2347, 0.175, 0.0744]], "relaxed_in": "r²SCAN", "starting_structure": "a guess, made by putting other elements into another crystal's structure, and relaxing or resizing it with learned potentials"}, "values": {"refractive_index_at_long_wavelengths": 2.26, "electronic_permittivity": 5.09, "refractive_index_at_589_nm": 2.53, "refractive_index_at_589_nm_by_polarisation": {"along b": 2.31, "at 57° from c": 2.58, "at 17° from a": 2.7}, "birefringence_at_long_wavelengths": 0.169, "birefringence_at_589_nm": 0.392, "abbe_number": null, "onset_of_direct_absorption_at_1_per_μm_eV": 2.09, "onset_above_band_gap_eV": 0.08, "onset_of_direct_absorption_at_10_per_μm_eV": 2.28, "direct_absorption_at_589_nm_per_μm": 1.1, "efficiency_of_an_ideal_solar_cell_0.5_μm_thick_by_direct_absorption_percent": 17.8}, "ground_state": {"method": "r²SCAN", "program": "dft", "energy_above_hull_meV_per_atom": 20, "magnetic_order": "antiferromagnetic"}, "notes_on_the_results": {"notes": ["Every transition is moved up by 1.31 eV, which makes the least direct gap 2.05 eV, as in HSE06. The band gap in HSE06 is 2.01 eV, and without phonons nothing is absorbed between the two.", "The transition across r²SCAN's least direct gap is weak: its Kane energy 2|p|²/m is 0.02 eV, as a mean over polarisations. No transition at that point up to 3.0 eV higher has a mean Kane energy of 1 eV.", "Some polarisation reaches 1 per μm at 2.05 eV, and at 2.22 eV all of them do, a spread of 0.18 eV. The first polarisation lies along c and the last at 63° from a, 67° apart.", "Up to 9 eV, the mean ε₂, smoothed, has 5 peaks, of which the lowest in energy and the most prominent are 1.3 at 2.3 eV, 3.7 at 4.1 eV, 4.1 at 6.2 eV and 5.0 at 8.4 eV.", "Light of 589 nm lies above the direct gap, so the index there is the real part of a complex one, which we haven't tested and which can change fast with the wavelength. The mean index rises by 0.0256 from 656 to 486 nm, for an Abbe number of 60.1, which doesn't count, since the crystal absorbs at or near those wavelengths.", "Sunlight (AM1.5G) offers 14.4 mA/cm² above the band gap of 2.01 eV, of which a film 500 nm thick on a mirror, with no reflection at its front, absorbs 11.3. With only the radiative loss of a perfect absorber with that gap, a film's efficiency would be 17.8%. That is as uncertain as the absorption near the edge.", "The shift exceeds the gap that it corrects, so the strength of the absorption near the edge is uncertain. Where that absorption is strong, the index is uncertain too, even at long wavelengths. In a magnet one shift for all transitions is crude, and those within an ion's own shell, which colour many such crystals, are missing. r²SCAN misplaces the f levels of La, so the transitions from or to them are unreliable.", "The remaining notes are on the crystal's structure and ground state.", "Without a U, the gap in r²SCAN of a compound with moments on an open d shell can be several times too narrow.", "The ground state leaves out spin–orbit coupling, which is strong on Ru, and can change or remove the moments, and with them the order and any gap."]}, "run_times": {"this_property": ["HSE06 single point with band energies (24 atoms, 3×3×3 k-mesh, bands at 5 k-points, spin-polarised): 86 s on 16 vCPUs (AMD EPYC).", "r²SCAN single point with independent-particle optics, 2 runs (24 atoms, 128 k-points, spin-polarised): 61 s (1 k-point for the optics, 89 empty bands) and 23 min (128 empty bands) on 16 vCPUs (AMD EPYC).", "Together these used 6.8 vCPU-hours."]}}